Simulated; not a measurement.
{"formula": "BaMgInAl2", "space_group": "Imm2", "property": "Bader charges", "method": {"name": "r²SCAN, with Bader's analysis of the density", "program": "our DFT code", "known_error": "In our tests on over 100 crystals, our DFT code's and VASP's mean charges of an element differed by 0.01 e in the median, and by about 0.3 e at most, in perchlorates, where our DFT code's match a calculation with all the electrons."}, "notes": ["Sites are numbered by element in the order of the structure's list, and are given only where an element's atoms differ by 0.05 e or more.", "A Bader charge is not an oxidation state: in a salt it's usually smaller, and in an alloy it also counts how the atoms share the space.", "Our own script averages the atoms' charges, and gives any maximum of the density on a bond between two like atoms of a non-metal or metalloid to those atoms.", "Electrons between the atoms, as in an electride, count as an atom's unless the density has a maximum there."], "structure": {"cell": {"a": 4.651, "b": 4.721, "c": 12.073}, "sites": [["Ba", "2a", 0, 0, 0], ["Mg", "2b", 0, 0.5, 0.2568], ["In", "2a", 0, 0, 0.6161], ["Al", "2a", 0, 0, 0.3845], ["Al", "2b", 0, 0.5, 0.7579]], "relaxed_in": "r²SCAN", "starting_structure": "a calculated one from the Alexandria database"}, "values": {"mean_charges_e": {"Ba": 1.18, "Mg": 1.38, "In": -1.51, "Al": -0.53}, "charges_of_unlike_sites_e": {"Al1": -0.91, "Al2": -0.14}, "mean_basin_volumes_Å3": {"Ba": 28.5, "Mg": 8.7, "In": 39.0, "Al": 28.2}}, "ground_state": {"method": "r²SCAN", "program": "our DFT code", "energy_above_hull_meV_per_atom": 31, "magnetic_order": "none"}, "run_times": {"this_property": ["Our DFT code, r²SCAN single point with Bader charges (5 atoms, 768 k-points): 22 s on 4 vCPUs (AMD EPYC)."]}}